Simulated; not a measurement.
{"material": "Ti₃Rh₅ on Ge(111)", "family": "metallic compounds on silicon and germanium", "design": {"semiconductor": "Ge", "face": "(111)", "contact": "Ti3Rh5"}, "name": "Ti₃Rh₅ on Ge(111)", "semiconductor": "Ge", "semiconductor_face": "(111)", "contact": "Ti3Rh5", "contact_structure": "relaxed from COD 1523696", "contact_space_group": "Pbam", "spin": "none, so any magnetic order is left out", "terminating_element": null, "segregated_element": null, "method": "Periodic cells of alternating semiconductor and contact, each with two interfaces and its own orientation of the contact, which takes the strain. The learned potential PET-MAD chose each cell's endings and arrangement. Our DFT code then relaxed all but the semiconductor's middle in r²SCAN (PAW, 480 eV). A barrier joins r²SCAN's Fermi level to the bulk's HSE06 band edges through the electrostatic potential in that middle, with spin–orbit coupling in the valence edge. It and the interface energy are means of the cell's two interfaces. The interface energy is against the bulk semiconductor and the strained contact, whose strain energy is the learned potential's, at the chemical potentials given, which are in the middle of any range that is left free, and against the pure element for any added atoms. That with no reservoir has each cell at the potentials that favour it least, of those that the two crystals allow. A relaxation has settled once its forces are under 0.12 eV/Å and the next step promises under 0.03 eV, or once they are under 0.35 eV/Å and two steps have gained under 0.03 eV.", "check_against_measurements": {"summary": "This method failed its comparison with measurements on such contacts. Against published barriers of 12 compound contacts on Si and Ge, half of them sputtered nitrides and most with one reading, it was 0.30 eV off (root mean square). The difference between two contacts was 0.36 eV off, which is worse than the 0.26 eV of predicting none, and had the right sign in only 7 of 18 pairs that differ by 0.2 eV or more. Three of the nitrides, including the worst miss, had an amorphous layer at the interface, which the calculation lacks, but it fails without them too. SiGe and interface energies are unchecked. So these values are this method's, and aren't known to be a real contact's.", "properties": {}}, "known_limit": "In the comparison with measurements, six of the seven contacts on Ge whose electron barriers were calculated under 0.35 eV measure 0.49 to 0.60 eV. So a low calculated electron barrier on Ge, or a high one for holes, is probably not a real contact's.", "notes": ["with one cell, the barrier is that of the arrangement found, and another search could give a different one", "every interface is clean and at 0 K; the search lets the outer 3 to 4 Å of each crystal mix, which for a reactive metal can take up most or all of the contact, as that may be only 11 Å thick", "the search is short and can miss the lowest arrangement, and the barriers have no image lowering or band bending", "the k-mesh is shifted to leave out the zone's centre, so states at a band's very edge aren't sampled; a negative barrier means that the Fermi level lies in the band, and its size is rough", "VASP supplied the band edges' small steps from the k-mesh to the true extrema, and the spin–orbit shift"], "caution": "Some of these results are doubtful; see the notes after them.", "electron_barrier_eV": 0.65, "hole_barrier_eV": 0.0, "hse06_band_gap_eV": 0.65, "interface_energy_J_per_m2": 0.57, "interface_energy_with_no_reservoir_J_per_m2": 0.86, "values_are": "means over the cells", "cells_without_a_result": 0, "barrier_standard_error_eV": 0.14, "barrier_standard_error_is": "from the 0.14 eV by which such a contact's cells usually scatter", "chemical_potentials_against_the_elements_eV": {"Ge": 0.0, "Ti": -1.12, "Rh": -0.67}, "cells": [{"contact_face": "(010)", "contact_strains_percent": [4.6, -3.3], "area_angstrom2": 111.6, "formula": "Ge113Rh66Ti36", "electron_barrier_eV": 0.65, "hole_barrier_eV": 0.0, "interface_energy_J_per_m2": 0.57, "rough_electron_barriers_at_the_semiconductors_upper_and_lower_faces_from_the_field_in_its_middle_eV": [0.74, 0.56], "depth_of_the_deepest_atom_whose_bonding_differs_from_the_bulks_angstrom": 4.2, "k_mesh": [4, 2, 1], "largest_force_eV_per_angstrom": 0.085, "relaxation_settled": true, "thickest_mixed_layer_angstrom": 1.3, "contact_atoms": 102, "contact_atoms_over_3.6_angstrom_from_the_semiconductors": 50, "structure_from_the_learned_potential": {"lattice_angstrom": [[0.0, 6.951, 0.0], [-16.053, 0.0, 0.0], [7.74, 2.713, 36.095]], "species": ["Ti", "Ti", "Ti", "Ti", "Ti", "Rh", "Rh", "Rh", "Rh", "Rh", "Rh", "Rh", "Rh", "Rh", "Ti", "Rh", "Ti", "Ti", "Ti", "Ti", "Rh", "Ge", "Ge", "Ge", "Rh", "Rh", "Rh", "Ge", "Ge", "Ge", "Ge", "Ge", "Rh", "Ti", "Ge", "Ge", "Ge", "Ge", "Ge", "Ge", "Ge", "Ge", "Ge", "Ge", "Ge", "Ge", "Ge", "Ge", "Ge", "Ge", "Ge", "Ge", "Ge", "Ge", "Ge", "Ge", "Ge", "Ge", "Ge", "Ge", "Ge", "Ge", "Ge", "Ge", "Ge", "Ge", "Ge", "Ge", "Ge", "Ge", "Ge", "Ge", "Ge", "Ge", "Ge", "Ge", "Ge", "Ge", "Ge", "Ge", "Ge", "Ge", "Ge", "Ge", "Ge", "Ge", "Ge", "Ge", "Ge", "Ge", "Ge", "Ge", "Ge", "Ge", "Ge", "Ge", "Ge", "Ge", "Ge", "Ge", "Ge", "Ge", "Ge", "Ge", "Ge", "Ge", "Ge", "Ge", "Ge", "Ge", "Ge", "Ge", "Ge", "Ge", "Ge", "Ge", "Ge", "Ge", "Ge", "Ge", "Ge", "Ge", "Ge", "Ge", "Ge", "Ge", "Ge", "Ge", "Ge", "Ge", "Ge", "Ge", "Ge", "Ge", "Rh", "Rh", "Ge", "Rh", "Ge", "Ge", "Ge", "Ge", "Rh", "Rh", "Rh", "Ti", "Rh", "Rh", "Ti", "Ti", "Ti", "Rh", "Rh", "Ti", "Rh", "Rh", "Rh", "Rh", "Rh", "Rh", "Ti", "Ti", "Ti", "Ti", "Ti", "Rh", "Rh", "Rh", "Rh", "Rh", "Rh", "Rh", "Rh", "Rh", "Rh", "Ti", "Ti", "Ti", "Ti", "Ti", "Rh", "Rh", "Rh", "Rh", "Rh", "Rh", "Rh", "Rh", "Rh", "Rh", "Ti", "Ti", "Ti", "Ti", "Ti", "Rh", "Rh", "Rh", "Rh", "Rh", "Ti", "Ti", "Ti", "Ti", "Ti", "Rh", "Rh", "Rh", "Rh", "Rh", "Rh", "Rh", "Rh", "Rh", "Rh"], "cartesian_positions_angstrom": [[-3.143, 6.611, -14.303], [-12.729, 5.188, -14.279], [-6.318, 3.896, -14.178], [-9.492, 1.073, -14.228], [-15.988, 2.373, -14.234], [-7.809, 6.026, -13.915], [-14.27, 0.305, -13.995], [-11.026, 3.082, -13.926], [-4.648, 1.747, -13.827], [-1.519, 4.408, -13.824], [-14.833, 4.322, -12.921], [-8.387, 3.067, -12.831], [-2.027, 1.558, -12.826], [-11.557, 0.306, -12.869], [-0.37, 6.445, -12.885], [-5.135, 5.998, -12.737], [-9.896, 5.13, -12.777], [-13.104, 2.27, -12.793], [-3.658, 3.727, -12.555], [-6.767, 1.074, -12.54], [-12.218, 4.586, -11.812], [-7.305, 5.245, -11.626], [-13.782, 6.575, -11.652], [-2.755, 6.028, -11.575], [-15.44, 1.628, -11.702], [-5.846, 3.266, -11.448], [-8.971, 0.297, -11.484], [-0.931, 3.588, -11.448], [-10.329, 2.633, -11.35], [-4.365, 1.252, -11.23], [-14.182, 3.531, -10.649], [-11.123, 6.438, -10.586], [-15.842, 5.722, -10.667], [-1.81, 1.177, -10.34], [-8.103, 0.044, -8.98], [-6.037, 3.475, -8.946], [-2.015, 3.505, -8.841], [-16.019, 0.068, -8.614], [-10.045, 3.39, -8.79], [-4.054, 0.058, -8.755], [-11.955, 0.018, -8.391], [-14.051, 3.524, -8.283], [-8.024, 4.666, -7.948], [-4.069, 4.632, -7.916], [-6.104, 1.208, -7.9], [-0.09, 4.659, -7.765], [-2.064, 1.2, -7.741], [-9.924, 1.176, -7.725], [-11.944, 4.613, -7.732], [-14.027, 1.158, -7.741], [-6.02, 1.158, -5.325], [-8.027, 4.634, -5.325], [-2.007, 1.158, -5.325], [-4.013, 4.634, -5.325], [-14.047, 1.158, -5.325], [0.0, 4.634, -5.325], [-10.033, 1.158, -5.325], [-12.04, 4.634, -5.325], [-4.013, 2.317, -4.506], [-6.02, 5.793, -4.506], [0.0, 2.317, -4.506], [-2.007, 5.793, -4.506], [-12.04, 2.317, -4.506], [-14.047, 5.793, -4.506], [-8.027, 2.317, -4.506], [-10.033, 5.793, -4.506], [-4.013, 2.317, -2.048], [-6.02, 5.793, -2.048], [0.0, 2.317, -2.048], [-2.007, 5.793, -2.048], [-12.04, 2.317, -2.048], [-14.047, 5.793, -2.048], [-8.027, 2.317, -2.048], [-10.033, 5.793, -2.048], [-2.007, 3.476, -1.229], [-4.013, 6.951, -1.229], [-14.047, 3.476, -1.229], [0.0, 6.951, -1.229], [-10.033, 3.476, -1.229], [-12.04, 6.951, -1.229], [-6.02, 3.476, -1.229], [-8.027, 6.951, -1.229], [-2.007, 3.476, 1.229], [-4.013, 6.951, 1.229], [-14.047, 3.476, 1.229], [0.0, 6.951, 1.229], [-10.033, 3.476, 1.229], [-12.04, 6.951, 1.229], [-6.02, 3.476, 1.229], [-8.027, 6.951, 1.229], [0.0, 4.634, 2.048], [-2.007, 1.158, 2.048], [-12.04, 4.634, 2.048], [-14.047, 1.158, 2.048], [-8.027, 4.634, 2.048], [-10.033, 1.158, 2.048], [-4.013, 4.634, 2.048], [-6.02, 1.158, 2.048], [0.0, 4.634, 4.506], [-2.007, 1.158, 4.506], [-12.04, 4.634, 4.506], [-14.047, 1.158, 4.506], [-8.027, 4.634, 4.506], [-10.033, 1.158, 4.506], [-4.013, 4.634, 4.506], [-6.02, 1.158, 4.506], [-14.047, 5.793, 5.325], [0.0, 2.317, 5.325], [-10.033, 5.793, 5.325], [-12.04, 2.317, 5.325], [-6.02, 5.793, 5.325], [-8.027, 2.317, 5.325], [-2.007, 5.793, 5.325], [-4.013, 2.317, 5.325], [-9.995, 5.888, 7.732], [-11.998, 2.391, 7.728], [-2.099, 5.653, 7.741], [-0.09, 2.274, 7.777], [-14.022, 5.756, 7.797], [-7.97, 2.491, 7.791], [-5.922, 5.722, 7.912], [-4.022, 2.229, 7.988], [-0.082, 6.839, 8.413], [-7.932, 0.116, 8.448], [-12.03, 0.071, 8.522], [-14.073, 3.382, 8.524], [-10.075, 3.635, 8.69], [-2.002, 3.431, 8.862], [-3.92, 6.816, 8.974], [-6.014, 3.426, 9.019], [-10.884, 5.062, 10.706], [-1.044, 6.833, 10.64], [-7.804, 0.976, 10.708], [-13.99, 2.34, 10.764], [-12.43, 0.3, 10.884], [-3.266, 6.181, 11.461], [-1.721, 3.577, 11.546], [-6.478, 2.931, 11.543], [-11.239, 2.193, 11.868], [-14.469, 6.351, 11.862], [-8.061, 4.955, 11.799], [-4.866, 1.07, 11.769], [-9.666, 6.893, 11.952], [-12.824, 4.254, 12.002], [-15.996, 1.524, 12.022], [-5.397, 5.097, 12.714], [-0.676, 5.696, 12.815], [-7.004, 0.151, 12.932], [-15.137, 3.722, 12.968], [-8.638, 2.283, 12.958], [-2.309, 1.035, 12.915], [-3.825, 3.136, 12.929], [-10.211, 4.297, 13.089], [-11.872, 6.442, 13.208], [-13.436, 1.641, 13.196], [-7.49, 4.3, 14.088], [-4.411, 0.118, 14.066], [-1.202, 3.026, 14.115], [-14.041, 5.686, 14.221], [-10.734, 1.532, 14.223], [-2.703, 5.073, 14.349], [-5.852, 2.242, 14.39], [-9.068, 6.341, 14.503], [-12.32, 3.589, 14.545], [-15.57, 0.833, 14.492], [-11.439, 5.863, 15.494], [-8.169, 1.715, 15.3], [-1.841, 0.36, 15.287], [-14.696, 3.106, 15.389], [-5.0, 4.521, 15.226], [-9.8, 3.77, 15.821], [-6.624, 6.559, 15.758], [-0.236, 5.241, 15.762], [-13.048, 1.016, 15.848], [-3.443, 2.427, 15.714], [-7.502, 4.312, 16.69], [-4.289, 0.172, 16.654], [-13.956, 5.718, 16.777], [-10.735, 1.52, 16.771], [-1.087, 2.959, 16.662], [-9.208, 6.476, 17.072], [-6.004, 2.296, 16.996], [-15.662, 0.93, 17.067], [-12.442, 3.704, 17.103], [-2.806, 5.102, 16.991], [-8.653, 2.274, 18.142], [-5.445, 5.074, 18.114], [-15.092, 3.694, 18.199], [-11.876, 6.475, 18.228], [-2.248, 0.917, 18.13], [-10.271, 4.381, 18.186], [-7.036, 0.195, 18.144], [-0.654, 5.772, 18.157], [-13.507, 1.613, 18.202], [-3.835, 3.007, 18.1], [-8.095, 5.056, 19.264], [-4.878, 0.902, 19.232], [-14.539, 6.472, 19.301], [-11.321, 2.268, 19.275], [-1.682, 3.686, 19.259], [-9.804, 0.261, 19.662], [-6.585, 3.036, 19.551], [-0.208, 1.661, 19.608], [-13.05, 4.457, 19.688], [-3.397, 5.838, 19.605], [-10.719, 4.961, 20.551], [-7.493, 0.775, 20.521], [-1.058, 6.365, 20.542], [-13.909, 2.193, 20.582], [-4.272, 3.565, 20.481], [-9.105, 2.856, 20.876], [-5.874, 5.63, 20.942], [-15.471, 4.319, 21.03], [-12.338, 0.067, 21.062], [-2.644, 1.502, 20.955]]}, "structure_relaxed_in_r2scan": {"lattice_angstrom": [[0.0, 6.951, 0.0], [-16.053, 0.0, 0.0], [7.761, 2.702, 36.019]], "species": ["Ti", "Ti", "Ti", "Ti", "Ti", "Rh", "Rh", "Rh", "Rh", "Rh", "Rh", "Rh", "Rh", "Rh", "Ti", "Rh", "Ti", "Ti", "Ti", "Ti", "Rh", "Ge", "Ge", "Ge", "Rh", "Rh", "Rh", "Ge", "Ge", "Ge", "Ge", "Ge", "Rh", "Ti", "Ge", "Ge", "Ge", "Ge", "Ge", "Ge", "Ge", "Ge", "Ge", "Ge", "Ge", "Ge", "Ge", "Ge", "Ge", "Ge", "Ge", "Ge", "Ge", "Ge", "Ge", "Ge", "Ge", "Ge", "Ge", "Ge", "Ge", "Ge", "Ge", "Ge", "Ge", "Ge", "Ge", "Ge", "Ge", "Ge", "Ge", "Ge", "Ge", "Ge", "Ge", "Ge", "Ge", "Ge", "Ge", "Ge", "Ge", "Ge", "Ge", "Ge", "Ge", "Ge", "Ge", "Ge", "Ge", "Ge", "Ge", "Ge", "Ge", "Ge", "Ge", "Ge", "Ge", "Ge", "Ge", "Ge", "Ge", "Ge", "Ge", "Ge", "Ge", "Ge", "Ge", "Ge", "Ge", "Ge", "Ge", "Ge", "Ge", "Ge", "Ge", "Ge", "Ge", "Ge", "Ge", "Ge", "Ge", "Ge", "Ge", "Ge", "Ge", "Ge", "Ge", "Ge", "Ge", "Ge", "Ge", "Ge", "Ge", "Ge", "Rh", "Rh", "Ge", "Rh", "Ge", "Ge", "Ge", "Ge", "Rh", "Rh", "Rh", "Ti", "Rh", "Rh", "Ti", "Ti", "Ti", "Rh", "Rh", "Ti", "Rh", "Rh", "Rh", "Rh", "Rh", "Rh", "Ti", "Ti", "Ti", "Ti", "Ti", "Rh", "Rh", "Rh", "Rh", "Rh", "Rh", "Rh", "Rh", "Rh", "Rh", "Ti", "Ti", "Ti", "Ti", "Ti", "Rh", "Rh", "Rh", "Rh", "Rh", "Rh", "Rh", "Rh", "Rh", "Rh", "Ti", "Ti", "Ti", "Ti", "Ti", "Rh", "Rh", "Rh", "Rh", "Rh", "Ti", "Ti", "Ti", "Ti", "Ti", "Rh", "Rh", "Rh", "Rh", "Rh", "Rh", "Rh", "Rh", "Rh", "Rh"], "cartesian_positions_angstrom": [[-3.116, 6.576, -14.29], [-12.731, 5.165, -14.259], [-6.317, 3.849, -14.135], [-9.498, 1.036, -14.207], [-15.986, 2.359, -14.212], [-7.797, 5.966, -13.883], [-14.258, 0.293, -13.98], [-11.007, 3.041, -13.92], [-4.652, 1.687, -13.778], [-1.517, 4.355, -13.771], [-14.829, 4.28, -12.864], [-8.385, 3.028, -12.787], [-2.028, 1.51, -12.79], [-11.556, 0.248, -12.854], [-0.322, 6.389, -12.864], [-5.116, 5.962, -12.682], [-9.876, 5.086, -12.69], [-13.079, 2.211, -12.724], [-3.675, 3.648, -12.467], [-6.784, 1.024, -12.466], [-12.197, 4.538, -11.809], [-7.313, 5.19, -11.572], [-13.777, 6.526, -11.623], [-2.726, 6.024, -11.614], [-15.445, 1.574, -11.643], [-5.859, 3.208, -11.394], [-8.967, 0.257, -11.433], [-0.888, 3.537, -11.394], [-10.349, 2.605, -11.277], [-4.396, 1.183, -11.18], [-14.138, 3.496, -10.624], [-11.146, 6.411, -10.56], [-15.828, 5.676, -10.613], [-1.827, 1.176, -10.299], [-8.142, 0.05, -8.943], [-6.061, 3.49, -8.904], [-2.053, 3.518, -8.801], [-16.013, 0.096, -8.626], [-10.061, 3.408, -8.773], [-4.063, 0.087, -8.724], [-11.994, 0.032, -8.384], [-14.078, 3.561, -8.265], [-8.046, 4.676, -7.933], [-4.094, 4.652, -7.911], [-6.128, 1.215, -7.887], [-0.122, 4.686, -7.772], [-2.062, 1.206, -7.724], [-9.967, 1.192, -7.723], [-11.964, 4.62, -7.738], [-14.044, 1.188, -7.735], [-6.02, 1.158, -5.325], [-8.027, 4.634, -5.325], [-2.007, 1.158, -5.325], [-4.013, 4.634, -5.325], [-14.047, 1.158, -5.325], [0.0, 4.634, -5.325], [-10.033, 1.158, -5.325], [-12.04, 4.634, -5.325], [-4.013, 2.317, -4.506], [-6.02, 5.793, -4.506], [0.0, 2.317, -4.506], [-2.007, 5.793, -4.506], [-12.04, 2.317, -4.506], [-14.047, 5.793, -4.506], [-8.027, 2.317, -4.506], [-10.033, 5.793, -4.506], [-4.013, 2.317, -2.048], [-6.02, 5.793, -2.048], [0.0, 2.317, -2.048], [-2.007, 5.793, -2.048], [-12.04, 2.317, -2.048], [-14.047, 5.793, -2.048], [-8.027, 2.317, -2.048], [-10.033, 5.793, -2.048], [-2.007, 3.476, -1.229], [-4.013, 6.951, -1.229], [-14.047, 3.476, -1.229], [0.0, 6.951, -1.229], [-10.033, 3.476, -1.229], [-12.04, 6.951, -1.229], [-6.02, 3.476, -1.229], [-8.027, 6.951, -1.229], [-2.007, 3.476, 1.229], [-4.013, 6.951, 1.229], [-14.047, 3.476, 1.229], [0.0, 6.951, 1.229], [-10.033, 3.476, 1.229], [-12.04, 6.951, 1.229], [-6.02, 3.476, 1.229], [-8.027, 6.951, 1.229], [0.0, 4.634, 2.048], [-2.007, 1.158, 2.048], [-12.04, 4.634, 2.048], [-14.047, 1.158, 2.048], [-8.027, 4.634, 2.048], [-10.033, 1.158, 2.048], [-4.013, 4.634, 2.048], [-6.02, 1.158, 2.048], [0.0, 4.634, 4.506], [-2.007, 1.158, 4.506], [-12.04, 4.634, 4.506], [-14.047, 1.158, 4.506], [-8.027, 4.634, 4.506], [-10.033, 1.158, 4.506], [-4.013, 4.634, 4.506], [-6.02, 1.158, 4.506], [-14.047, 5.793, 5.325], [0.0, 2.317, 5.325], [-10.033, 5.793, 5.325], [-12.04, 2.317, 5.325], [-6.02, 5.793, 5.325], [-8.027, 2.317, 5.325], [-2.007, 5.793, 5.325], [-4.013, 2.317, 5.325], [-9.96, 5.859, 7.726], [-11.962, 2.361, 7.734], [-2.059, 5.666, 7.733], [-0.069, 2.26, 7.774], [-13.996, 5.736, 7.801], [-7.945, 2.454, 7.791], [-5.872, 5.693, 7.915], [-3.999, 2.234, 7.989], [-0.045, 6.826, 8.414], [-7.891, 0.074, 8.419], [-11.988, 0.038, 8.488], [-14.045, 3.346, 8.474], [-10.034, 3.605, 8.673], [-1.97, 3.435, 8.82], [-3.884, 6.816, 8.937], [-5.999, 3.397, 9.004], [-10.859, 5.032, 10.703], [-1.058, 6.821, 10.633], [-7.795, 0.954, 10.685], [-13.992, 2.347, 10.726], [-12.428, 0.298, 10.843], [-3.288, 6.165, 11.469], [-1.726, 3.58, 11.446], [-6.47, 2.946, 11.502], [-11.266, 2.223, 11.818], [-14.464, 6.377, 11.807], [-8.095, 4.956, 11.771], [-4.88, 1.08, 11.735], [-9.653, 6.89, 11.953], [-12.834, 4.272, 11.988], [-16.028, 1.574, 11.976], [-5.426, 5.151, 12.61], [-0.664, 5.79, 12.863], [-7.023, 0.207, 12.94], [-15.172, 3.775, 12.896], [-8.685, 2.32, 12.866], [-2.342, 1.087, 12.854], [-3.832, 3.175, 12.874], [-10.238, 4.348, 13.134], [-11.893, 6.463, 13.153], [-13.463, 1.638, 13.135], [-7.489, 4.314, 14.073], [-4.416, 0.135, 14.059], [-1.221, 3.066, 14.109], [-14.062, 5.719, 14.21], [-10.762, 1.555, 14.196], [-2.713, 5.099, 14.324], [-5.859, 2.261, 14.342], [-9.086, 6.358, 14.496], [-12.344, 3.589, 14.518], [-15.578, 0.861, 14.452], [-11.452, 5.882, 15.452], [-8.193, 1.742, 15.231], [-1.852, 0.425, 15.239], [-14.707, 3.158, 15.338], [-5.01, 4.568, 15.16], [-9.808, 3.77, 15.793], [-6.63, 6.596, 15.715], [-0.267, 5.283, 15.729], [-13.078, 1.034, 15.804], [-3.48, 2.463, 15.649], [-7.502, 4.323, 16.636], [-4.284, 0.182, 16.613], [-13.965, 5.711, 16.731], [-10.74, 1.506, 16.716], [-1.096, 2.961, 16.624], [-9.22, 6.486, 17.042], [-6.025, 2.312, 16.933], [-15.672, 0.945, 17.022], [-12.458, 3.713, 17.063], [-2.815, 5.123, 16.938], [-8.647, 2.262, 18.109], [-5.427, 5.076, 18.072], [-15.091, 3.68, 18.156], [-11.871, 6.462, 18.202], [-2.23, 0.912, 18.101], [-10.262, 4.368, 18.151], [-7.024, 0.198, 18.113], [-0.64, 5.761, 18.13], [-13.5, 1.593, 18.161], [-3.83, 3.003, 18.049], [-8.062, 5.038, 19.233], [-4.846, 0.874, 19.202], [-14.503, 6.425, 19.299], [-11.291, 2.227, 19.239], [-1.653, 3.643, 19.235], [-9.781, 0.238, 19.658], [-6.559, 3.036, 19.516], [-0.172, 1.638, 19.592], [-13.027, 4.407, 19.665], [-3.372, 5.817, 19.57], [-10.712, 4.922, 20.516], [-7.452, 0.743, 20.485], [-1.011, 6.311, 20.518], [-13.872, 2.119, 20.555], [-4.223, 3.508, 20.438], [-9.07, 2.827, 20.838], [-5.837, 5.578, 20.924], [-15.459, 4.23, 21.019], [-12.309, 0.009, 21.074], [-2.606, 1.42, 20.942]]}}], "notes_on_the_results": {"notes": ["at hole barriers under 0.02 eV the Fermi level is inside r²SCAN's own valence band, whose holes may hold the barrier up", "the search could add or remove atoms at the chemical potentials given, as if from a reservoir, and the interface energy includes what that gained; had the two crystals been their only source, with pure elements left over, the same cells would give 0.86 J/m², or less if those elements reacted in turn"]}, "run_times": ["structure search with the learned potential PET-MAD (215 atoms): 1,346 s on 16 vCPUs (AMD EPYC).", "r²SCAN relaxation in our DFT code (215 atoms): 272 s on 60 vCPUs (AMD EPYC).", "r²SCAN single point in our DFT code (215 atoms): 477 s on 60 vCPUs (AMD EPYC)."]}